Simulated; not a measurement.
{"formula": "YIrSi", "space_group": "P2_1/c", "property": "optical response and colour of a metal", "method": {"name": "r²SCAN", "program": "dft", "known_error": "In our tests on 21 metals, its reflectance near 633 nm missed the measured one by 4 percentage points in the median, but by 19 to 28 in copper, TiN and AuAl₂, and in an earlier test by 38 in VN."}, "notes": ["The spectrum is that of independent particles, without local fields or spin–orbit coupling. The free electrons' damping isn't calculated, but taken as 0.1 eV. The transitions between bands are smeared by 0.1 eV, and their lifetimes, which would smooth peaks and dips, are left out.", "A reflectance is a flat surface's at normal incidence, and the colour is that of its mirror reflection in daylight. They and ε are means over polarisations. The film is free-standing and has that mean ε, and the sunlight is AM1.5G. The sphere is far smaller than the wavelength, and a value for a range is a mean over photon energy.", "The lowest plasmon is taken as the first energy at which ε₁ rises through zero with an ε₂ under 2, or under 5 if that zero is sharp. The strongest peak of energy loss can lie far higher. Over 8 eV ε₁ often grazes zero, so the plasmon can be many eV wide, and another zero could have counted. Its energy hasn't been tested against measurement."], "caution": "The crystal's structure or ground state is in some doubt; see the notes after the results.", "structure": {"cell": {"a": 5.771, "b": 5.549, "c": 7.673, "beta": 114.4}, "sites": [["Y", "4e", 0.2037, 0.1307, 0.3811], ["Ir", "4e", 0.3808, 0.6007, 0.2968], ["Si", "4e", 0.2314, 0.6289, 0.5401]], "relaxed_in": "r²SCAN", "starting_structure": "a calculated one from the Alexandria database"}, "values": {"unscreened_plasma_energy_of_free_electrons_eV": 1.71, "least_unscreened_plasma_energy_over_polarisations_eV": 1.57, "polarisation_of_plasmon_and_onset": "in the direction in which the crystal conducts best", "lowest_plasmon_eV": 17.59, "interband_onset_eV": null, "reflectance_percent": {"450 nm": 46, "550 nm": 48, "633 nm": 51, "650 nm": 51}, "permittivity_at_633_nm": {"ε1": 5.6, "ε2": 20}, "interband_ε2": {"0.5 eV": 17, "0.75 eV": 20, "1 eV": 21, "1.25 eV": 23, "1.5 eV": 23, "2 eV": 19, "3 eV": 14, "5 eV": 8.4}, "colour_CIELAB": {"L*": 75, "a*": 2, "b*": 2, "C*": 3}, "sunlight_absorbed_by_an_opaque_piece_percent": 50, "daylight_through_a_10_nm_film_percent": 25, "width_of_hyperbolic_range_eV": 0.0, "absorption_of_a_small_sphere_in_water_um2_per_um3": {"400 to 700 nm": 13, "700 to 1350 nm": 3.8}, "mean_interband_ε2_from_800_to_2500_nm": 21}, "ground_state": {"method": "r²SCAN", "program": "dft", "energy_above_hull_meV_per_atom": 23, "magnetic_order": "none"}, "notes_on_the_results": {"notes": ["The free electrons' plasma energy is 1.71 eV (1.8 along b, 1.7 at 8° from a and 1.6 nearly perpendicular to the ab plane). The plasmon is given for light polarised in the direction in which the crystal conducts best. That polarisation's ε₁ first rises through zero at 0.28 eV, but with an ε₂ of 43 that is too damped to count as a plasmon. The lowest zero that is sharp, or has little loss, is the plasmon at 17.59 eV.", "Up to 8 eV, the mean ε₂ of the transitions between bands has a local peak of 24 at 1.4 eV. For light polarised in the direction in which the crystal conducts best, the ε₂ of the transitions between bands is already over 1 at 0.3 eV, the lowest energy that is looked at, so no onset is given. A clear window, in which it stays under 1 just above the plasmon, is looked for only where the plasmon lies under 5 eV.", "At 633 nm, by axis, ε is −2.7 + 22i along b, 8.1 + 15i at 8° from a and 12 + 22i nearly perpendicular to the ab plane. Depending on the polarisation, the reflectance runs from 44 to 58%, a contrast of 14 points.", "The absorption of a small sphere of it in water has no strong, clear peak between 0.5 and 5 eV, but rises to 48 μm² per μm³ by 5 eV. The sphere's plasmon needs ε₁ near −3.5 and a small ε₂.", "From 5.69 eV to 6.58 eV, ε₁ is negative for one polarisation and positive for another, and that is the widest of several such stretches. But to count as hyperbolic it has to be larger in size than ε₂ in both, and no such range is 0.05 eV wide. Within that stretch it comes nearest at 6.02 eV, where ε is −0.96 + 9.3i at 8° from c and 0.94 + 8.8i nearly perpendicular to the bc plane.", "The remaining notes are on the crystal's structure and ground state.", "The crystal lies 23 meV per atom above another structure of this formula, one from the Materials Project in space group Pnma."]}, "run_times": {"this_property": ["r²SCAN single point with independent-particle optics (12 atoms, 280 k-points, 140-point k-mesh for the optics, 172 bands, k·p interpolation between the k-points): 36 s on 16 vCPUs (Intel Xeon)."]}}